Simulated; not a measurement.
{"formula": "LaNi2Ga", "space_group": "Pmma", "property": "electric field gradients and quadrupole couplings", "method": {"name": "r²SCAN", "program": "our DFT code", "known_error": "In our tests on 74 crystals, 83 quadrupole couplings of various elements lay typically 10% from the measured ones, and within 25% four times in five, though small ones can be far off."}, "notes": ["The gradients are for atoms at rest. Vzz is the tensor's principal value of largest size. A coupling is the size of eQVzz/h, for the isotope's tabulated quadrupole moment Q (Stone, IAEA, INDC(NDS)-0833, 2021). A site's number counts its element's sites in the structure's order."], "caution": "Some of these results are doubtful; see the notes after them.", "structure": {"cell": {"a": 5.175, "b": 4.022, "c": 6.8}, "sites": [["La", "2e", 0.25, 0, 0.2998], ["Ni", "2b", 0, 0.5, 0], ["Ni", "2e", 0.25, 0, 0.8854], ["Ga", "2f", 0.25, 0.5, 0.69]], "relaxed_in": "r²SCAN", "starting_structure": "a calculated one from the Alexandria database"}, "values": {"sites": {"La": {"Vzz_1e21_V_per_m2": -1.71, "asymmetry": 0.3, "isotope": "139La", "quadrupole_coupling_size_MHz": 8.53, "highest_NQR_line_MHz": 1.81}, "Ni1": {"Vzz_1e21_V_per_m2": 2.63, "asymmetry": 0.29, "isotope": "61Ni", "quadrupole_coupling_size_MHz": 10.3, "highest_NQR_line_MHz": 5.23}, "Ni2": {"Vzz_1e21_V_per_m2": -2.55, "asymmetry": 0.09, "isotope": "61Ni", "quadrupole_coupling_size_MHz": 9.97, "highest_NQR_line_MHz": 4.99}, "Ga": {"Vzz_1e21_V_per_m2": 4.7, "asymmetry": 0.39, "Vzz_axis": "along a", "isotope": "69Ga", "quadrupole_coupling_size_MHz": 19.4, "highest_NQR_line_MHz": 9.96}}}, "ground_state": {"method": "r²SCAN", "program": "our DFT code", "energy_above_hull_meV_per_atom": 5, "magnetic_order": "none"}, "notes_on_the_results": {"notes": ["By Löwdin's projections, Ga's p orbital along the axis of Vzz holds 0.76 electrons, and the two across it 0.84 each on average. These counts move charge from anions to cations, so they compare only between sites with like neighbours, and to about 0.03 electron. In our tests an imbalance of under 0.2 electron followed the gradient poorly.", "The gradient at Ni1 and Ni2 is less sure than the known error says. In our repeats of gradients over 0.3 × 10²¹ V/m² that passed our other checks, our DFT code's and VASP's sizes differed by over a quarter at 17 of 48 sites of Ni and 12 of 44 of Ir, against 4% of all others.", "At La, Ni1 and Ni2, a coarser mesh of k-points may change the gradient by up to a quarter, or by 0.04 × 10²¹ V/m² where it is small.", "The remaining notes are on the crystal's structure and ground state.", "Learned potentials relaxed some other structures of this formula and put them higher, and DFT didn't calculate them, so one may still be lower."]}, "run_times": {"this_property": ["Our DFT code, r²SCAN single point with electric field gradients, 2 runs (8 atoms): 19 s (1,344 k-points) and 31 s (2,772 k-points) on 16 vCPUs (AMD EPYC).", "Our DFT code, r²SCAN single point (8 atoms, 630 k-points): 43 s on 4 vCPUs (AMD EPYC).", "Together these used 16 vCPU-minutes."]}}